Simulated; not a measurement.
{"formula": "C13H18N6O", "space_group": "P-1", "property": "relaxed structure and formation energy", "method": {"name": "r²SCAN+rVV10", "program": "dft", "known_error": "On molecular and organic crystals with hydrogen in our tests, none with a Hubbard U, it put 14 formation energies 0.1 eV per atom below their measured enthalpies, and made volumes 5% too small, on average. Its competing phases and elements may have used any of our builds. Put on one zero, their energies agreed within 0.13 meV per atom in nine of ten, but about one magnetic run in fifty ended in another state."}, "notes": ["The hull is built from a list of measured and predicted phases of these elements, in the same method. Most of those were relaxed by a learned potential and then loosely by DFT, which in a few left the potential's cell as it was.", "The formation energy leaves out zero-point energy, which matters with so much hydrogen.", "The cohesive energy is relative to free atoms, and not to free molecules.", "An organic compound can lie far above the hull and still keep, since its bonds change only over high barriers.", "The groups are judged by their atoms' distances, and leave out bonds to metals.", "A label such as C1 counts that element's sites, in the structure's order.", "The formation energy is relative to graphite, H₂ molecules, O₂ molecules and N₂ molecules.", "Our list of phases has no other structure of this formula, so none was compared.", "In a crystal of molecules, the gap in r²SCAN+rVV10 was typically 35 to 45% narrower than by G₀W₀ in our tests."], "values": {"formation_energy_eV_per_atom": -0.083, "energy_above_hull_meV_per_atom": 214, "cohesive_energy_eV_per_atom": 4.66, "band_gap_eV": 3.07, "gap_is_direct": false, "least_direct_gap_eV": 3.08, "density_g_per_cm3": 1.41, "volume_Å3_per_atom": 8.52, "magnetic_order": "none", "covalent_groups_of_non_metals_per_formula_unit": {"C13H18N6O": 1}, "dimensions_of_bonding": 0, "is_polar": false, "nearest_neighbours_Å": {"H–O": 0.99, "C–H": 1.08, "C–N": 1.27}, "neighbours": {"C1 and C5": "3 H at 1.09 Å and 1 N at 1.45 Å", "C2 and C7": "2 N at 1.33 to 1.37 Å and 1 C at 1.44 Å", "C3, C4, C6, C8, C9 and C11": "1 H at 1.08 to 1.10 Å, 1 N at 1.27 to 1.37 Å and 1 C at 1.38 to 1.44 Å (N–C–C 106 to 126°)", "C10 and C12": "2 H at 1.10 Å (108° apart), 1 N at 1.44 to 1.45 Å and 1 C at 1.53 Å (N–C–C 111 to 112°)", "C13": "1 H at 1.10 Å, 1 O at 1.42 Å and 2 C at 1.53 Å", "H1, H2, H3, H4, H5, H6, H7, H8, H9, H10, H11, H13, H14, H15, H16, H17 and H18": "1 C at 1.08 to 1.10 Å", "H12": "1 O at 0.99 Å, facing 1 N at 1.80 Å (O–H···N 177°)", "O": "1 H at 0.99 Å and 1 C at 1.42 Å", "N1 and N3": "3 C at 1.37 to 1.45 Å", "N2 and N5": "2 C at 1.33 to 1.36 Å (106° apart)", "N4 and N6": "2 C (1 at 1.27 to 1.28 and 1 at 1.44 to 1.45 Å) (115 to 117° apart)"}, "lowest_mixture_of_other_formulas": [{"formula": "NH3", "space_group": "P2_13", "share_of_atoms": 0.526, "formation_energy_eV_per_atom": -0.365, "structure_is_from": "the Materials Project"}, {"formula": "C", "share_of_atoms": 0.329}, {"formula": "NH4CH2O2N", "space_group": "Ibam", "share_of_atoms": 0.145, "formation_energy_eV_per_atom": -0.731, "structure_is_from": "the Materials Project"}], "energy_above_that_mixture_meV_per_atom": 214}, "structure": {"cell": {"a": 9.363, "b": 9.374, "c": 9.419, "alpha": 82.58, "beta": 63.58, "gamma": 61.54}, "sites": [["C", "2i", 0.0211, 0.1683, 0.404], ["C", "2i", 0.0581, 0.4218, 0.3274], ["C", "2i", 0.1221, 0.4618, 0.6502], ["C", "2i", 0.2023, 0.7777, 0.8794], ["C", "2i", 0.2233, 0.9952, 0.699], ["C", "2i", 0.2203, 0.7369, 0.0184], ["C", "2i", 0.252, 0.9536, 0.9581], ["C", "2i", 0.2971, 0.1995, 0.3212], ["C", "2i", 0.2847, 0.0868, 0.9678], ["C", "2i", 0.3106, 0.323, 0.9006], ["C", "2i", 0.3345, 0.3287, 0.2822], ["C", "2i", 0.4184, 0.3545, 0.6045], ["C", "2i", 0.4616, 0.331, 0.7469], ["H", "2i", -0.0064, 0.8641, 0.6941], ["H", "2i", 0.0989, 0.0563, 0.4432], ["H", "2i", 0.1123, 0.7598, 0.4996], ["H", "2i", 0.0961, 0.1072, 0.7273], ["H", "2i", 0.1455, 0.3358, 0.6481], ["H", "2i", 0.184, 0.7184, 0.8024], ["H", "2i", 0.2433, 0.9114, 0.6138], ["H", "2i", 0.1898, 0.4426, 0.9312], ["H", "2i", 0.2122, 0.6369, 0.0871], ["H", "2i", 0.3267, 0.0801, 0.0616], ["H", "2i", 0.3331, 1.0266, 0.6482], ["H", "2i", 0.3276, 0.8248, 0.216], ["H", "2i", 0.3519, 0.3008, 0.9972], ["H", "2i", 0.3763, 0.0717, 0.3286], ["H", "2i", 0.4238, 0.2415, 0.5762], ["H", "2i", 0.4595, 0.3297, 0.2516], ["H", "2i", 0.4769, 0.4347, 0.7679], ["H", "2i", 0.4743, 0.629, 0.4969], ["O", "2i", 0.3732, 0.8155, 0.2955], ["N", "2i", 0.1209, 0.2602, 0.3501], ["N", "2i", 0.186, 0.466, 0.2877], ["N", "2i", 0.2225, 0.9151, 0.8421], ["N", "2i", 0.2454, 0.4954, 0.6338], ["N", "2i", 0.2514, 0.8462, 0.0659], ["N", "2i", 0.267, 0.2018, 0.8781]], "relaxed_in": "r²SCAN+rVV10", "before_relaxation": {"source": "a measured one from the Crystallography Open Database", "space_group": "P-1", "cell": {"a": 9.538, "b": 9.603, "c": 9.769, "alpha": 82.46, "beta": 64, "gamma": 61.59}, "sites": [["C", "2i", 0.0026, 0.1864, 0.423], ["C", "2i", 0.0505, 0.4254, 0.3303], ["C", "2i", 0.1275, 0.4569, 0.6471], ["C", "2i", 0.2047, 0.7791, 0.8911], ["C", "2i", 0.2187, 0.9914, 0.714], ["C", "2i", 0.2241, 0.7426, 0.0222], ["C", "2i", 0.2544, 0.9532, 0.9606], ["C", "2i", 0.2821, 0.2071, 0.322], ["C", "2i", 0.2852, 0.0861, 0.9663], ["C", "2i", 0.3149, 0.315, 0.8936], ["C", "2i", 0.3233, 0.327, 0.2771], ["C", "2i", 0.4169, 0.3478, 0.6099], ["C", "2i", 0.4583, 0.3261, 0.7472], ["H", "2i", 0.0548, 0.8076, 0.6389], ["H", "2i", 0.0783, 0.077, 0.4275], ["H", "2i", 0.0847, 0.7651, 0.4755], ["H", "2i", 0.1272, 0.0999, 0.7424], ["H", "2i", 0.1558, 0.3503, 0.64], ["H", "2i", 0.1825, 0.7241, 0.8382], ["H", "2i", 0.1946, 0.9368, 0.6584], ["H", "2i", 0.208, 0.4163, 0.9231], ["H", "2i", 0.2176, 0.6563, 0.0747], ["H", "2i", 0.3124, 0.0949, 0.0442], ["H", "2i", 0.3304, 0.989, 0.6506], ["H", "2i", 0.342, 0.822, 0.224], ["H", "2i", 0.3524, 0.2926, 0.9751], ["H", "2i", 0.3578, 0.1026, 0.3284], ["H", "2i", 0.4142, 0.2538, 0.5878], ["H", "2i", 0.4349, 0.3172, 0.2463], ["H", "2i", 0.4734, 0.416, 0.7625], ["H", "2i", 0.4899, 0.6412, 0.4786], ["O", "2i", 0.3776, 0.8153, 0.2939], ["N", "2i", 0.1073, 0.2696, 0.3564], ["N", "2i", 0.1791, 0.4645, 0.2829], ["N", "2i", 0.2242, 0.9134, 0.8516], ["N", "2i", 0.2474, 0.4876, 0.6363], ["N", "2i", 0.2549, 0.8507, 0.0666], ["N", "2i", 0.2775, 0.1901, 0.8733]]}}, "measured": ["Measured at an unlisted temperature: a = 9.538 Å, b = 9.603 Å, c = 9.769 Å, α = 82.46°, β = 64.00° and γ = 61.59° (Vencato et al., Acta Crystallographica C, 1998; COD 2006925). The relaxed volume is 8.1% smaller. In the measured cell, the relaxed fractional coordinates put every atom but H within 0.22 Å of its measured place, and every H within 0.66 Å. A measured place of H is often rough, above all where it was found with X-rays, which hardly see H and put it too near the atom that it is bonded to."], "notes_on_the_results": {"notes": ["DFT reaches this structure both by itself and after a learned potential has taken the relaxation's first steps. No distortion of lower symmetry was looked for, except any that an order of spins or orbitals brings, so the crystal may be unstable against one.", "Its volume ends 8% smaller than in the measured structure from which it began. The calculation leaves out thermal and zero-point expansion.", "The strongest bonds, judged by their lengths, form separate C₁₃H₁₈ON₆ groups, and the shortest contact between those is H–N at 1.80 Å. Between atoms other than H it is O–N at 2.79 Å.", "No moments survive from a start with parallel spins.", "The band gap is indirect, from the zone-boundary point k = (0.5, 0.5, 0) to a point near k = (0.33, 0.5, −0.21). At their nearest, the two edges' k-points lie 0.16 Å⁻¹ apart. The least direct gap lies at a point near k = (0.41, 0.51, −0.06). Here k is in the reciprocal axes of the conventional cell."]}, "run_times": {"relaxation_and_ground_state": ["The learned potential PET-MAD, first guess at the structure, which DFT may not use (76 atoms): 71 s on 4 vCPUs (AMD EPYC).", "r²SCAN+rVV10 single point, 2 runs (76 atoms, 3×3×3 k-mesh, spin-polarised): 30 to 39 s each on 16 vCPUs (Intel Xeon).", "r²SCAN+rVV10 relaxation, 3 runs (76 atoms): from 20 s (4×4×4 k-mesh, 2 steps) to 54 s (3×3×3 k-mesh, 14 steps) on 16 vCPUs (AMD EPYC), summing to 1.7 min.", "r²SCAN+rVV10 single point with band energies, 3 runs (76 atoms, 3×3×3 k-mesh): from 16 s (bands at 46 k-points) to 32 s (bands at 107 k-points) on 16 vCPUs, summing to 70 s.", "Together these used 68 vCPU-minutes."]}}